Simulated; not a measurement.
{"film": "amorphous In–Ge oxide (In:Ge = 5:1)", "defect": "an oxygen vacancy", "series": "Oxygen vacancies in amorphous In–Ge oxide (In:Ge = 5:1), from site to site", "method": "Plane-wave PAW DFT in our DFT code, at the one k-point (¼, ¼, ¼) and at the film's own fixed lattice. r²SCAN found the structures, with the middle of a smooth cutoff at 330 eV in the searches and then at 540 eV. HSE06, DD-PBE0 and HISS are single points at those structures, at 510 eV. DD-PBE0 has 1/ε∞ = 0.26 of exact exchange, by the film's calculated ε∞, and HISS is a double range-separated hybrid. An even number of electrons was relaxed without spin, and then tested for a lower magnetic state in r²SCAN, but in the hybrids only at saddles with a narrow gap. \"HSE06, relaxed\" is no single point, but has each structure converged again in HSE06. At each charge DFT relaxed starting structures about the site, and for a full shell that stayed there a learned potential proposed more. The lowest form at the site was taken, which needn't be the lowest in the cell. Where hops were searched, it then settled, step by step, into any lower minimum that it reaches with its electrons kept, either over less than 0.2 eV or, if that minimum is no hop away, by a way no higher than its lowest hop. Values are for the settled form unless they say otherwise. A vacancy lies at that O site of the perfect film which is left over when all O are matched to those by the least movement, so it can move while trapped electrons stay on some of the same metals. An ionised one often settles at another site, and its main level then includes that move. Annealing, which wasn't done, would let an ionised one find lower sites and the glass close up further about it, and so raise its levels. Where no other start held two electrons, some moved metals or an O by 1 to 3 Å to make room for them, and how fast such a form arises is unknown. A formation energy has the Fermi level at the conduction edge, counts O from ½O₂ and H from ½H₂ at rest, and has Kumagai and Oba's correction for a charge's images. A level (q/q′) is the Fermi level at which those charges tie. Levels are counted from the same method's conduction edge in the perfect cell, with its atoms at rest, so a negative one is in the gap and a positive one in the band. That edge is at Γ, from a 2×2×2 mesh. Electrons that spread over more than a quarter of the atoms are the band's, and give no value. Atoms' shares and charges, lengths and harmonic wavenumbers are r²SCAN's. A free energy adds the ideal gas and three modes for each atom that comes or goes, and no other change in the film's vibrations or edges. To see whether the glass itself had relaxed, each full shell's form was undone, with any missing O put back in the best of up to 25 holes. A form one hop away wasn't, and may include such a gain. It's the end of one of the lowest few hops, and others may end lower. A metal counts as bonded to O and to H within 2.65 and 2.45 Å for In and 2.35 and 2.1 Å for Ge. A bond to O is broken or made if it passes that by 0.15 Å on both sides. Coordinates are in Å from the O, the vacant site, the H or the middle of two H.", "film's_making": "The film is modelled by 6 cubic and periodic cells of 155 atoms, with no surface and no hydrogen of their own. They're fully oxidised (In at +3, Ge at +4), so no cation dopes them, and they have no carriers. A learned potential cooled each from a melt, at 30 K/ps from 1,900 to 700 K, at no pressure. Its cations began mixed at random, and cells so small can't show whether they would separate. 1 more of this film's cells was dropped for beginning to crystallise. r²SCAN relaxed the cells to zero pressure, though a cube keeps a shear stress, mostly of 1 to 2 GPa, and aged them: it put a vacancy (neutral, and +2) or a proton at each O, or a hydride beside each metal atom, relaxed, undid that and relaxed again, and kept forms that were over 0.04 eV lower with no O–O or metal–metal bond. A wider search can still find lower ones. A sputtered or ALD film isn't made so, and its structure may differ.", "known_errors": "A random sample of defects was repeated, across some tens of amorphous oxides of In or Sn with various other cations. At the same structures, 34 r²SCAN levels differed in VASP by 0.03 eV, and 70 formation energies by 0.05 (root mean squares; 2 and 4% of the gap). From each method's conduction edge, 136 levels lay on average 0.53 eV higher in r²SCAN than in the RPA with G₀W₀'s edge, and 0.38 higher in HSE06 (20 and 14% of G₀W₀'s gap). DD-PBE0's and HISS's differed from the RPA's by 2 and 4% of it (root mean squares), though their gaps are 19 and 23% wider. None of those was a one-electron level, or that of a hydroxyl's own search. The following tests are of the same methods in amorphous In–Ga–Zn oxides, and not in this film. At 34 sites r²SCAN's search was repeated with twice the effort and another seed. Of their 60 forms, 49 kept their energy within 0.05 eV. Seven came out lower, by up to 0.4 eV (about 30% of r²SCAN's gap), and four higher, by up to 0.75. Forms in five compositions were relaxed again in cells eight times as large, in r²SCAN at the lower cutoff and with no new search. Some bare vacancies then gave their electrons to the band, and fell by 0.4 to 1.5 eV (30% of r²SCAN's gap or more), so the small cell can hold forms that a film wouldn't. They were all three neutral ones whose filled level lay within 0.3 eV of the conduction edge, three of 13 from there to 0.7, and seven of nine at +1 within 0.6, but none of 13 deeper forms. With electrons kept at the defect, 39 levels moved by 0.05 eV (root mean square; 4% of that gap), and 81 formation energies by 0.06, but 20 others, in which more than five atoms move over 0.5 Å, by 0.18 (15%). Where the ionised vacancy barely stays at its site, how far it settles depends on the search. ", "lab_check": "Nothing that this method gives for defects in this film has been checked against measurements. Against six measured amorphous oxides with Sn or Mg, HSE06's gaps were on average 31% too narrow, and HISS's and DD-PBE0's 12 and 15% off (root mean squares). What follows is of the same method in oxides of In, Ga and Zn alone. We found no measured thermodynamic level or formation energy of this defect in an amorphous film, so those and their trends with composition are unchecked. In crystalline ZnO, each method makes the vacancy deep, with no stable +1 charge, as is observed. Its filled level's depth there was 32% (1.0 eV) less than its absorption peak's energy in HSE06, which misses our bar of 0.8 eV, and 9 to 11% less in DD-PBE0 and HISS. With no bar set, 53 neutral vacancies' filled levels in amorphous InGaZnO₄ were compared with the mean optical depths of states in two sorts of transistor, which were put down to vacancies only by comparison with DFT. On average HSE06's were 17 and 31% too shallow, DD-PBE0's 36 and 13% too deep, and HISS's within 15%. HSE06's gap of amorphous InGaZnO₄ is 21% under measured ones, and DD-PBE0's and HISS's are 8 to 9% over.", "cell": {"atoms": "In50 Ge10 O95", "side_Å": 12.72, "film's_density_g/cm³": 6.45}, "site": "cell 2, site 79 (In4), an O that was chosen at random, apart from its cell's others", "that_O_in_the_perfect_film": {"its_metals_(and_how_many_O_each_has)": "In at 2.10 Å (5 O), In at 2.15 Å (6 O), In at 2.21 Å (6 O), In at 2.29 Å (6 O)", "Bader_charge_e": -1.29, "electron's_potential_energy_over_the_mean_at_O_eV": 0.12, "atoms_within_3.5_Å_xyz": "O 0.00 0.00 0.00; In -1.86 -0.71 -0.68; In 0.83 1.58 1.19; In 0.73 -1.92 0.79; In 1.56 -0.26 -1.66; O -0.14 -1.56 -2.02; O 1.58 -0.10 2.28; O 2.52 1.15 -0.32; O -1.62 -2.51 0.36; O 2.40 -1.79 -0.45; O -0.85 1.51 2.56; O -3.21 0.29 0.49; O 1.27 1.43 -2.79; O -0.09 -2.17 2.65"}, "cell's_gap_eV": {"r²SCAN": 1.2, "HSE06": 2.17, "DD-PBE0": 2.95, "HISS": 3.1, "HSE06, relaxed": 2.23}, "calculated_static_permittivity_in_the_correction": 15.0, "charges": [{"charge": "+2", "starting_structures": "27, of which 2 went to another place or bonding", "film's_change": {"furthest_move": "O by 0.86 Å", "move_over_0.5_Å": "3 O, 2 In and 1 Ge", "bonds_broken": "5 In–O", "bonds_made": "4 In–O"}, "atoms_within_3.5_Å_xyz": "O -0.20 -1.13 -1.65; In 0.72 -2.04 0.88; In 1.69 -0.17 -1.71; O 2.25 1.23 -0.22; In 1.02 1.88 1.56; O 1.52 -0.10 2.26; In -2.46 -1.24 -0.71; O 2.31 -1.64 -0.36; O -1.46 -2.43 0.65; O -0.83 1.50 2.52; O -3.25 0.29 0.40; O 1.31 1.53 -2.81", "formation_energy_eV": {"r²SCAN": 2.74, "HSE06": 2.87, "DD-PBE0": 3.57, "HISS": 4.04, "HSE06, relaxed": 2.92}, "of_which_the_images'_correction_in_r²SCAN_eV": 0.29, "a_lower_form_one_hop_away": {"hop": "the vacancy moves", "barrier_in_r²SCAN_eV": 0.48, "formation_energy_eV": {"r²SCAN": 1.25, "HSE06": 1.41, "DD-PBE0": 2.11, "HISS": 2.45, "HSE06, relaxed": 1.47}}}, {"charge": "+1", "starting_structures": "5, of which 5 gave electrons to the conduction band", "no_form": "r²SCAN found none here, and the hybrids weren't tried."}, {"charge": "0", "starting_structures": "35, of which 8 gave electrons to the conduction band", "trapped_electrons": {"of_the_highest_filled_level": "In with 3 O has 22% (and gains 0.77 e), In with 4 O has 13% (and gains 0.42 e)", "closest_of_those_metals": "In–In at 3.00 Å, against 4.00 in the perfect film"}, "film's_change": {"furthest_move": "In by 1.16 Å", "move_over_0.5_Å": "2 In", "bonds_broken": "4 In–O", "bonds_made": "4 In–O"}, "atoms_within_3.5_Å_xyz": "In -0.21 1.67 0.69; In -1.69 -0.61 -0.59; O -0.03 -1.48 -1.87; In 1.75 -0.31 -1.76; In 1.29 -2.06 1.04; O 1.59 -0.15 2.16; O 2.64 1.05 -0.47; O -1.87 -2.52 0.25; O 2.55 -1.84 -0.54; O -1.20 1.44 2.61; O -3.19 0.36 0.52; O -0.11 -2.18 2.53; O 1.28 1.40 -2.82", "trapped_electrons'_Kohn–Sham_level_eV": {"r²SCAN": -0.74, "HSE06": -1.31, "DD-PBE0": -2.04, "HISS": -1.87, "HSE06, relaxed": -1.38}, "formation_energy_eV": {"r²SCAN": 3.69, "HSE06": 3.42, "DD-PBE0": 3.46, "HISS": 3.88, "HSE06, relaxed": 3.4}}], "level_(+2/0)_from_the_conduction_edge_eV": {"r²SCAN": 0.48, "HSE06": 0.28, "DD-PBE0": -0.06, "HISS": -0.08, "HSE06, relaxed": 0.24}, "that_level_with_the_lower_forms_one_hop_away_eV": {"r²SCAN": 1.22, "HSE06": 1.01, "DD-PBE0": 0.68, "HISS": 0.72, "HSE06, relaxed": 0.96}, "stable_charge_at_the_conduction_edge,_before_any_hop": {"r²SCAN": "+2", "HSE06": "+2", "DD-PBE0": "0", "HISS": "0", "HSE06, relaxed": "+2"}, "those_methods_agree_on_it": false, "notes": ["In DD-PBE0 and HISS, the other charge is the stable one after that hop."], "note_on_the_runs": "A run of rough relaxations has up to four, with the time of all and the steps of the longest.", "run_times": ["rough r²SCAN relaxations of a search, in our DFT code, 30 runs (154 to 155 atoms): 84 to 1,376 s each on 4 vCPUs (AMD EPYC, Intel Xeon).", "relaxations with a learned potential, and not DFT, 2 runs (154 atoms): 5 to 9 s each on one shared H100.", "r²SCAN relaxation and single point, in our DFT code, 3 runs (154 to 155 atoms): 236 to 247 s each on 8 vCPUs (AMD EPYC, Intel Xeon).", "single points in HSE06, DD-PBE0, HISS, with the search for lower states, in our DFT code, 3 runs (154 to 155 atoms): 39 to 60 s each on one H100.", "HSE06 relaxation and single point, in our DFT code, 3 runs (154 to 155 atoms): 23 to 28 s each on one H100.", "the molecule O₂ in each method, in our DFT code (2 atoms): 46 s on one H200.", "r²SCAN force constants by finite differences, in our DFT code (155 atoms): 293 s on 8 vCPUs (Intel Xeon).", "single points in r²SCAN, HSE06, DD-PBE0, HISS, with the search for lower states, in our DFT code (155 atoms): 118 s on one H100.", "single points in HSE06, with the search for lower states, in our DFT code (155 atoms): 48 s on one H100."]}